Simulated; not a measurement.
{"formula": "Na3Mn2ScSe6", "space_group": "C2/m", "property": "band gap", "method": {"name": "HSE06, without phonons or spin–orbit coupling", "program": "dft", "known_error": "In our tests HSE06 and r²SCAN disagreed on which magnets are half-metals, as on Co₂MnSi and Co₂FeSi, and we have no test of one spin's gap against measurement."}, "notes": ["HSE06 exaggerates a metal's splitting of the spins, and can make a half-metal of one that really has no such gap, or no moments.", "The calculation keeps the crystal's symmetry, so it could miss a gap that needs orbitals or charges to order, or atoms to pair.", "The remaining notes are on the crystal's structure and ground state.", "Without a U, r²SCAN can turn an insulating sulfide or selenide with moments into a metal, as r²SCAN did GaV₄S₈ in our tests, though most such metals had no gap in HSE06 either.", "r²SCAN can give a metal moments that are too large, or that the real one lacks, and can choose the wrong order."], "structure": {"cell": {"a": 6.643, "b": 11.501, "c": 7.247, "beta": 107.84}, "sites": [["Na", "2a", 0, 0, 0], ["Na", "4g", 0, 0.3346, 0], ["Mn", "4h", 0, 0.1667, 0.5], ["Sc", "2d", 0, 0.5, 0.5], ["Se", "4i", 0.2283, 0, 0.7122], ["Se", "8j", 0.242, 0.3288, 0.7121]], "relaxed_in": "r²SCAN", "starting_structure": "a calculated one from the Alexandria database"}, "values": {"band_gap_eV": 0.0, "gap_of_one_spin_eV": 2.6}, "ground_state": {"method": "r²SCAN", "program": "dft", "energy_above_hull_meV_per_atom": 20, "band_gap_eV": 0.0, "magnetic_order": "ferromagnetic"}, "notes_on_the_results": {"notes": ["It is a half-metal in HSE06: the minority spin has a gap of 2.60 eV, with the Fermi level about 0.5 eV above the gap's lower edge.", "In r²SCAN it is a half-metal too."]}, "run_times": {"this_property": ["HSE06 single point with band energies, 2 runs (12 atoms, 63 k-points, bands at 15 k-points, spin-polarised): 2.2 to 2.7 min each on 16 vCPUs (Intel Xeon).", "PBEsol+U single point, 2 runs (12 atoms, 12 k-points, spin-polarised): 11 to 13 s each on 4 vCPUs (Intel Xeon).", "PBEsol+U search for the lowest filling of the orbitals (12 atoms, 12 k-points, spin-polarised, light settings): 24 s on 4 vCPUs (Intel Xeon).", "Together these used 82 vCPU-minutes."]}}